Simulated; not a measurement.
{"formula": "Rh4Zn2InSn", "space_group": "P4/mmm", "property": "Bader charges", "method": {"name": "r²SCAN, with Bader's analysis of the density", "program": "our DFT code", "known_error": "In our tests on over 100 crystals, our DFT code's and VASP's mean charges of an element differed by 0.01 e in the median, and by about 0.3 e at most, in perchlorates, where our DFT code's match a calculation with all the electrons."}, "notes": ["A Bader charge is not an oxidation state: in a salt it's usually smaller, and in an alloy it also counts how the atoms share the space.", "Our own script averages the atoms' charges, and gives any maximum of the density on a bond between two like atoms of a non-metal or metalloid to those atoms.", "Electrons between the atoms, as in an electride, count as an atom's unless the density has a maximum there.", "The values leave out spin–orbit coupling."], "structure": {"cell": {"a": 4.383, "c": 6.207}, "sites": [["Rh", "4i", 0, 0.5, 0.246], ["Zn", "1a", 0, 0, 0], ["Zn", "1d", 0.5, 0.5, 0.5], ["In", "1b", 0, 0, 0.5], ["Sn", "1c", 0.5, 0.5, 0]], "relaxed_in": "r²SCAN", "starting_structure": "a calculated one from the Open Quantum Materials Database"}, "values": {"mean_charges_e": {"Rh": -0.63, "Zn": 0.49, "In": 0.72, "Sn": 0.8}, "mean_basin_volumes_Å3": {"Rh": 17.1, "Zn": 11.1, "In": 14.1, "Sn": 14.5}}, "ground_state": {"method": "r²SCAN", "program": "our DFT code", "energy_above_hull_meV_per_atom": 0, "magnetic_order": "none"}, "run_times": {"this_property": ["Our DFT code, r²SCAN single point with Bader charges (8 atoms, 720 k-points): 26 s on 4 vCPUs (AMD EPYC)."]}}